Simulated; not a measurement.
{"formula": "C4H10INO", "space_group": "P2_1/c", "property": "orbital make-up of the electronic states", "method": {"name": "r²SCAN+rVV10, with Löwdin's projections of the states", "program": "our DFT code", "known_error": "In our tests on 61 crystals, our DFT code and VASP agreed within 0.05 eV on a centre and 1 point on a share nine times in ten, but another choice of orbitals often changes a share by 10 to 60% of itself, and typically moves a centre by 0.1 eV, or by 0.3 for an early metal's d and 0.7 for a metal's p."}, "notes": ["Our DFT code projects the states on free atoms' orbitals, made orthogonal by Löwdin's method, and our own script averages over energy, so counts and shares are approximate.", "A shell's centre is the mean energy of the middle 80% of its filled states, over all its element's atoms, and its marks are the means around their 10% and 90% points. Its count includes its share of the bonds, so a formally empty shell has one too.", "Energies are from the valence-band top, and states are counted down to −12 eV. A shell may have gaps between its marks, so its centre is a mean and needn't be a level. Weight in a distant band can pull a mark far out, and the centre too.", "The shares of the highest filled and the lowest empty state are means over any states that are degenerate with them. Those within 0.3 eV can differ, since a flatter band nearby can outweigh that state.", "The rest of the states lies in shells that aren't named, such as most elements' outer s, or in no orbital, as between the atoms.", "These states are calculated without spin–orbit coupling, which would split I 5p.", "The remaining notes are on the crystal's structure and ground state.", "In a crystal of molecules, the gap in r²SCAN+rVV10 was typically 35 to 45% narrower than by G₀W₀ in our tests.", "With spin–orbit coupling a gap in r²SCAN+rVV10 is usually too narrow, so it needn't be nearer the real one than the gap without."], "caution": "Some of these results are doubtful; see the notes after them.", "values": {"filled_shells": {"C 2p": {"electrons_per_atom": 2.8, "centre_eV": -5.8, "lower_mark_eV": -8.7, "upper_mark_eV": -3.3}, "H 1s": {"electrons_per_atom": 0.6, "centre_eV": -5.86, "lower_mark_eV": -9.8, "upper_mark_eV": -3.0}, "O 2p": {"electrons_per_atom": 4.2, "centre_eV": -3.92, "lower_mark_eV": -7.4, "upper_mark_eV": -1.2}, "N 2p": {"electrons_per_atom": 3.3, "centre_eV": -7.82, "lower_mark_eV": -10.4, "upper_mark_eV": -4.3}, "I 5p": {"electrons_per_atom": 5.7, "centre_eV": -0.45, "lower_mark_eV": -1.0, "upper_mark_eV": -0.1}}, "shares_within_0.3_eV_of_the_valence_band_top_percent": {"I 5p": 93, "C 2p": 2, "O 2p": 1, "N 2p": 1, "H 1s": 1, "the rest": 1}, "shares_within_0.3_eV_of_the_conduction_band_bottom_percent": {"H 1s": 45, "C 2p": 15, "O 2p": 1, "I 5p": 1, "N 2p": 1, "the rest": 38}, "shares_of_the_highest_filled_state_percent": {"I 5p": 92, "C 2p": 3, "O 2p": 2, "N 2p": 1, "H 1s": 1, "the rest": 1}, "shares_of_the_lowest_empty_state_percent": {"H 1s": 47, "C 2p": 15, "O 2p": 1, "N 2p": 1, "the rest": 37}}, "structure": {"cell": {"a": 6.559, "b": 10.285, "c": 10.058, "beta": 98.92}, "sites": [["C", "4e", 0.1749, 0.0245, 0.1953], ["C", "4e", 0.178, 0.7153, 0.7167], ["C", "4e", 0.2984, 0.0074, 0.0815], ["C", "4e", 0.3019, 0.7188, 0.6021], ["H", "4e", 0.0098, 0.0281, 0.158], ["H", "4e", 0.0131, 0.7226, 0.6791], ["H", "4e", 0.1111, 0.5813, 0.8585], ["H", "4e", 0.2208, 0.1124, 0.2528], ["H", "4e", 0.2236, 0.7072, 0.2894], ["H", "4e", 0.2609, 0.0859, 0.009], ["H", "4e", 0.2657, 0.6916, 0.0458], ["H", "4e", 0.3621, 0.5849, 0.8405], ["H", "4e", 0.4644, 0.0117, 0.1201], ["H", "4e", 0.4682, 0.7174, 0.64], ["O", "4e", 0.2495, 0.6124, 0.5128], ["N", "4e", 0.2118, 0.5884, 0.7891], ["I", "4e", 0.2568, 0.1169, 0.5859]], "relaxed_in": "r²SCAN+rVV10", "starting_structure": "a measured one from the Crystallography Open Database"}, "ground_state": {"method": "r²SCAN+rVV10", "program": "our DFT code", "energy_above_hull_meV_per_atom": 148, "magnetic_order": "none"}, "notes_on_the_results": {"notes": ["What a shell has below the lowest energy that is counted, as in the 2s bands of N, O and F, is left out, so its count can be short. That limit may run through a band here, so the marks and centres of N 2p may depend on it.", "The remaining notes are on the crystal's structure and ground state.", "Its volume ends 5% smaller than in the measured structure from which it began. The calculation leaves out thermal and zero-point expansion."]}, "run_times": {"this_property": ["Our DFT code, r²SCAN+rVV10 single point with density of states (68 atoms, 36 k-points, 324-point k-mesh for the density of states): 1.7 min on 16 vCPUs (AMD EPYC)."]}}